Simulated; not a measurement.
{"formula": "KSn2VBr8", "space_group": "P-1", "property": "Mössbauer parameters", "of": {"nucleus": "119Sn"}, "method": {"name": "r²SCAN+rVV10", "program": "dft", "known_error": "In our tests its isomer shifts missed 27 measured ones by 0.12 mm/s on average, and its splittings were typically a quarter off, and too large for tin(II)."}, "notes": ["The parameters are for atoms at rest. Velocities are for the γ ray of 23.87 keV. They are calculated without the U, on the structure and in the magnetic order that r²SCAN+U+rVV10 gave. The splitting has the sign of eQVzz, for the excited level's tabulated quadrupole moment Q of −132 mb (Stone, IAEA, INDC(NDS)-0833, 2021).", "The hyperfine field rests on the calculated magnetic order, leaves out its orbital and dipolar parts, and isn't given as a value. At Sb in Pd₂MnSb it was 15% too large (Phys. Rev. C 13, OSTI 7362589).", "The isomer shift is against CaSnO₃ or SnO₂, from the density at the nucleus by a straight line that is fitted to the measured shifts of 27 sites. How well it ranks similar crystals hasn't been tested.", "Spin–orbit coupling is left out, which can move the gradients at and beside Sn. In our tests it moved some heavy elements' by next to nothing, and Bi's in Bi₂Se₃ by over half.", "The gradients are those of the magnetic state, whose order, uneven filling of the orbitals or slight distortion can give a site a gradient or an asymmetry that the structure's symmetry forbids.", "The remaining notes are on the crystal's structure and ground state.", "In our tests on five chlorides and bromides, the gap in r²SCAN with a U was up to 1.5 eV too narrow.", "r²SCAN+U+rVV10 can choose the wrong magnetic order, or give one to a crystal that really has none."], "caution": "The crystal's structure or ground state is in some doubt; see the notes after the results.", "structure": {"cell": {"a": 6.895, "b": 6.857, "c": 8.537, "alpha": 89.02, "beta": 71.88, "gamma": 97.88}, "sites": [["K", "1a", 0, 0, 0], ["Sn", "2i", 0.3506, 0.4467, 0.2681], ["V", "1b", 0, 0, 0.5], ["Br", "2i", 0.1012, 0.7008, 0.6113], ["Br", "2i", 0.2268, 0.2119, 0.6317], ["Br", "2i", 0.2527, 0.5495, -0.0083], ["Br", "2i", 0.3191, 0.0395, 0.227]], "relaxed_in": "r²SCAN+U+rVV10 (U = 1 eV on V)", "starting_structure": "a calculated one from the Alexandria database"}, "values": {"sites": {"Sn": {"isomer_shift_mm_per_s": 3.89, "quadrupole_splitting_mm_per_s": 0.6, "Vzz_1e21_V_per_m2": -7.13, "asymmetry": 0.23, "Vzz_axis": "at 32° to its shortest bond (to Br)", "contact_hyperfine_field_T": null}}}, "ground_state": {"method": "r²SCAN+U+rVV10", "program": "dft", "energy_above_hull_meV_per_atom": 54, "magnetic_order": "antiferromagnetic", "kind_of_order_is_decided_in_this_method": false}, "notes_on_the_results": {"notes": ["At Sn the calculation gives a contact hyperfine field of size 4.0 T.", "By Löwdin's projections, Sn's valence shell holds 1.93 s and 1.48 p electrons, of which the p orbital along the axis of Vzz holds 0.55 electrons, and the two across it 0.46 each on average. These counts move charge from anions to cations, so they compare only between sites with like neighbours, and to about 0.03 electron. In our tests an imbalance of under 0.2 electron followed the gradient poorly. In a few test crystals an s electron was worth about +3.6 mm/s of shift, and a p electron −0.4.", "The remaining notes are on the crystal's structure and ground state.", "The crystal's relaxation moved far from the starting structure.", "The magnetic order is undecided, since the lowest states are too close to rank with confidence.", "The gap depends on the order: in r²SCAN+U+rVV10 and on the same k-points, another state, with a net moment of 2.0 μB per formula unit, has a gap that is 0.18 eV narrower.", "The electrons with a U may settle in several states, and this is the lowest that a search found in this cell."]}, "run_times": {"this_property": ["r²SCAN+rVV10 single point, 3 runs (24 atoms, spin-polarised): from 33 s (12 k-points) to 3.2 min (60 k-points) on 16 vCPUs, summing to 6.1 min.", "r²SCAN+rVV10 single point with electric field gradients (24 atoms, 60 k-points, spin-polarised): 2.8 min on 16 vCPUs (Intel Xeon).", "Together these used 2.4 vCPU-hours."]}}